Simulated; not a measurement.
{"formula": "RbBi(SeO4)2", "space_group": "R-3", "property": "band gap", "method": {"name": "HSE06, without phonons or spin–orbit coupling, but for the values that name the coupling", "program": "dft", "known_error": "In our tests on 56 compounds of Tl, Pb or Bi, HSE06 without spin–orbit coupling missed the measured gap by 0.5 eV on average, and was usually too wide."}, "notes": ["HSE06's band edges were sought on its k-mesh, at points where the ground state's bands lie at or near their edges, and where its own levels pointed to a narrower gap. So a place that symmetry doesn't fix is usually taken from those bands, and is only rough.", "The change that spin–orbit coupling makes to the gap is from HSE06 made self-consistent with it.", "In our tests on 16 gaps under 4 eV, HSE06 with the coupling was 0.2 eV narrower than measured on average, and it can be 1 eV narrower in an ionic crystal.", "Coordinates of k are in the reciprocal axes of the conventional cell."], "structure": {"cell": {"a": 5.299, "c": 24.871}, "sites": [["Rb", "3a", 0, 0, 0], ["Bi", "3b", 0, 0, 0.5], ["Se", "6c", 0, 0, 0.2464], ["O", "6c", 0, 0, 0.3114], ["O", "18f", -0.0042, 0.2918, 0.2231]], "relaxed_in": "r²SCAN", "starting_structure": "a calculated one from the Alexandria database"}, "values": {"band_gap_eV": 4.8, "gap_type": "indirect", "valence_top_at": "near k = (0.33, −0.24, 0.44)", "conduction_bottom_at": "zone-boundary point k = (0, 0, 1.5)", "least_direct_gap_eV": 4.88, "least_direct_gap_at": "zone-boundary point k = (0, 0, 1.5)", "band_gap_with_spin_orbit_eV": 4.27, "least_direct_gap_with_spin_orbit_eV": 4.35}, "ground_state": {"method": "r²SCAN", "program": "dft", "energy_above_hull_meV_per_atom": 16, "band_gap_eV": 3.83, "band_gap_with_spin_orbit_eV": 3.39, "magnetic_order": "none"}, "notes_on_the_results": {"notes": ["The remaining notes are on the crystal's structure and ground state.", "The crystal lies 16 meV per atom above another structure of this formula, one built by analogy with a form of RbLaSe₂O₈, in space group P2_1/c."]}, "run_times": {"this_property": ["HSE06 single point with band energies, 2 runs (12 atoms): 6 s (25 k-points, bands at 3 k-points) and 22 s (32 k-points, bands at 2 k-points) on 16 vCPUs.", "HSE06+SOC single point with band energies (12 atoms, 25 k-points, bands at 3 k-points): 1.7 min on 16 vCPUs (Intel Xeon).", "Together these used 34 vCPU-minutes."]}}